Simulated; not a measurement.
{"formula": "LiAg2PO4", "space_group": "I-4", "property": "effective masses", "method": {"name": "r²SCAN without spin–orbit coupling or phonons, as the bare bands' conductivity masses, averaged over each edge's carriers at 300 K", "program": "The DFT code and BoltzTraP2 26.3.1"}, "notes": ["A carrier's mass is the harmonic mean over directions.", "The distance to the next band is the least at one k-point, among the states within 0.1 eV of the edge.", "Coordinates of k are in the reciprocal axes of the conventional cell.", "The remaining notes are on the crystal's structure and ground state.", "r²SCAN puts Cu's and Ag's filled d levels too high, so such a compound's gap is typically 0.8 to 1.5 eV too narrow, and can close."], "caution": "Some of these results are doubtful; see the notes after them.", "structure": {"cell": {"a": 4.894, "c": 8.171}, "sites": [["Li", "2a", 0, 0, 0], ["Ag", "2b", 0, 0, 0.5], ["Ag", "2c", 0, 0.5, 0.25], ["P", "2d", 0, 0.5, 0.75], ["O", "8g", 0.1399, 0.2832, 0.8594]], "relaxed_in": "r²SCAN", "starting_structure": "a calculated one from the Alexandria database"}, "values": {"electron_mass_mₑ": 0.49, "electron_masses_by_direction_mₑ": {"in the ab plane": 0.46, "along c": 0.55}, "electron_density_of_states_mass_mₑ": 0.48, "effective_density_of_conduction_states_at_300_K_per_cm3": 8.4e+18, "conduction_bottom_at": "Γ", "distance_to_the_next_conduction_band_eV": 4.53, "hole_mass_mₑ": 3.0, "hole_masses_by_direction_mₑ": {"in the ab plane": 2.2, "along c": 8.5}, "hole_density_of_states_mass_mₑ": 8.7, "effective_density_of_valence_states_at_300_K_per_cm3": 6.5e+20, "valence_top_at": "near k = (0.54, 0.08, 0.03)", "distance_to_the_next_valence_band_eV": 0.11}, "ground_state": {"method": "r²SCAN", "program": "dft", "energy_above_hull_meV_per_atom": 10, "magnetic_order": "none"}, "notes_on_the_results": {"notes": ["The gap of these bands, 1.55 eV, is well under HSE06's with spin–orbit coupling, 2.75, so their edges may be other states than the real ones, or have other shapes."], "on_the_method": {"known_error": "These bands' gap is far from HSE06's, which our tests don't cover, and a light band's mass can then be off by a factor of two or more."}}, "run_times": {"this_property": ["r²SCAN single point with band energies, 4 runs (8 atoms, 5×5×5 k-mesh): from 5 s (bands at 1 k-point) to 16 s (bands at 287 k-points) on 4 vCPUs (AMD EPYC), summing to 44 s.", "r²SCAN single point with band energies, 2 runs (8 atoms, 5×5×5 k-mesh, bands at 320 k-points): 6 to 11 s each on 16 vCPUs (AMD EPYC).", "BoltzTraP2, band interpolation and Boltzmann transport (8 atoms, 3 bands, 586 irreducible k-points): 9 s on 4 vCPUs (AMD EPYC).", "Together these used 8.1 vCPU-minutes."]}}